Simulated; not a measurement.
{"formula": "RbOsNbO6", "space_group": "Cm", "property": "band gap", "method": {"name": "HSE06, without phonons or spin–orbit coupling", "program": "dft", "known_error": "In our one test on a magnet of a 4d or 5d metal HSE06's gap was about 2 eV wider than the measured one, and in 44 magnetic insulators of 3d metals it missed by 0.7 eV on average."}, "notes": ["The least direct gap is taken within one spin.", "HSE06's band edges were sought on its k-mesh, at points where the ground state's bands lie at or near their edges, and where its own levels pointed to a narrower gap. So a place that symmetry doesn't fix is usually taken from those bands, and is only rough.", "Spin–orbit coupling, which is left out, may change this gap.", "An atomic sphere holds only a third to three quarters of a 4d or 5d ion's spin.", "Coordinates of k are in the reciprocal axes of the conventional cell.", "The remaining notes are on the crystal's structure and ground state.", "The magnetic orders were compared without spin–orbit coupling, which is strong on Os, and can change which is lowest.", "r²SCAN can choose the wrong magnetic order, or give one to a crystal that really has none."], "caution": "Some of these results are doubtful; see the notes after them.", "values": {"band_gap_eV": 1.26, "gap_type": "between opposite spins", "valence_top_at": "zone-boundary point k = (0, 0, 0.5)", "conduction_bottom_at": "near k = (0, 0.67, 0)", "least_direct_gap_eV": 1.4, "least_direct_gap_at": "near k = (1, 0.38, −0.5)", "band_gap_with_spin_orbit_eV": null, "sizes_of_the_largest_moments_within_atomic_spheres_μB": {"Os": 0.77}}, "structure": {"cell": {"a": 12.592, "b": 7.328, "c": 7.232, "beta": 124.55}, "sites": [["Rb", "2a", 0, 0, 0], ["Rb", "2a", 0.2713, 0, 0.7666], ["Os", "2a", 0.6086, 0, 0.326], ["Os", "2a", 0.6327, 0, 0.8508], ["Nb", "4b", 0.3718, 0.2488, 0.3597], ["O", "2a", 0.3061, 0, 0.2612], ["O", "2a", 0.5628, 0, 0.0227], ["O", "2a", 0.6704, 0, 0.6302], ["O", "2a", 0.9307, 0, 0.383], ["O", "4b", 0.2408, 0.319, 0.3978], ["O", "4b", 0.2463, 0.3158, 0.0062], ["O", "4b", 0.4901, 0.1833, 0.2497], ["O", "4b", 0.4955, 0.1809, 0.6567]], "relaxed_in": "r²SCAN", "starting_structure": "a calculated one from the Alexandria database"}, "ground_state": {"method": "r²SCAN", "program": "dft", "energy_above_hull_meV_per_atom": 21, "band_gap_eV": 0.18, "band_gap_with_spin_orbit_eV": 0.13, "magnetic_order": "ferrimagnetic"}, "notes_on_the_results": {"notes": ["The valence top is in the spin of the negative moments, and the conduction bottom in the other.", "HSE06 can hold up moments and open a false gap in a compound of a 4d or 5d metal that is really a metal, as many ruthenates and molybdates are.", "HSE06 with spin–orbit coupling isn't set up here for magnets. The change that the coupling makes in r²SCAN would leave a gap of 1.21 eV, but what it does to this partly filled shell there needn't hold in HSE06.", "The remaining notes are on the crystal's structure and ground state.", "The crystal's relaxation began in space group Imma with 18 atoms in the primitive cell, and didn't keep that symmetry.", "Its opposed Os moments are equal, as in an antiferromagnet, and it counts as ferrimagnetic only because no symmetry relates their sites.", "Against the structure on which the magnetic orders were first compared, the lowest one's relaxation shifts atoms by up to 0.32 Å."]}, "run_times": {"this_property": ["HSE06 single point with band energies, 4 runs (18 atoms, 3×3×3 k-mesh, spin-polarised): from 89 s (bands at 8 k-points) to 2.0 min (bands at 14 k-points) on 16 vCPUs (Intel Xeon), summing to 7.3 min."]}}